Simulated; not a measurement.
{"reaction": "[WOF(OH)₂(H₂O)₂] + H⁺ + e⁻ ⇌ [WF(OH)₃(H₂O)₂]", "what": "Reduction of W(V) with 1 × fluoride, at a net charge of 0, to W(IV), with a proton for each electron", "ligand": {"name": "fluoride", "as_a_neutral_molecule": "HF", "SMILES_without_its_movable_protons,_and_with_its_donors_numbered": "[F-:1]"}, "about": "An equilibrium in water at 25 °C and infinite dilution, of the sort that decides what wet etches, cleans and polishes dissolve and keep in solution. A complex here has one central atom, and is given in its lowest form found, with whatever number of bound waters that has. Ions and ligands are crossed to fill series, so many of these species would really precipitate, polymerise or react further, or form too slowly to be seen, and none of that is considered.", "series": ["Reduction of M(V) with 1 × fluoride, at a net charge of 0, to M(IV), with a proton for each electron", "Reduction of W(V) with 1 × L, at a net charge of 0, to W(IV), with a proton for each electron", "Reduction of W(V) with n × fluoride, at a net charge of 0, to W(IV), with a proton for each electron", "Reduction of W(V) with 1 × fluoride, at a net charge of q, to W(IV), with a proton for each electron"], "method": {"solvent": "There are two models of the water, both inside a continuum. The fuller one gives each solute 12 explicit outer waters, beyond any that are bound to its centre. The other has no outer waters. The continuum has no hydrogen bonds, and hydrates small or highly charged ions too weakly, so without outer waters a reaction that neutralises charge is often too favourable by many powers of ten.", "structures": "The learned potential OrbMol-v2, with a cheap continuum and corrections from DFT, searched the number of bound waters, the donors, the protons' places, the shape and the conformation. The lowest forms were then relaxed in B3LYP-D4 by PySCF, in C-PCM water with SMD's radii, with def2-SVP on H to F, def2-TZVP on heavier atoms (less the main groups' f functions), and diffuse functions on N, chalcogens and halogens. They were ranked by their free energy in ωB97M-V, the main method, less 8 kJ/mol for each bound water, which is our estimate of its gain from outer waters. The lowest was given outer waters, as were any close second and any likely form with one or two more bound waters, which may last only among outer ones. The lowest of those was then taken, by that method and the potential's vibrations, or by DFT's own where those were in doubt. It's used in every method. The model with no outer waters uses the form from which that cluster was begun, which needn't be its own lowest. Except under its clusters, a species is described below as it is with no outer waters.", "outer_waters": "The learned potential searched about 250 arrangements of the outer waters on that form, and B3LYP-D4 relaxed the whole of the likeliest cluster in which the solute keeps its protons and ligands. Its vibrations are from one-sided differences of DFT's forces, less the potential's estimate of their anharmonic error. A solute X has the chemical potential of X(H₂O)₁₂, less that of (H₂O)₁₂ at a twelfth of the liquid's concentration. One minimum so stands for the liquid's many arrangements. Bound waters may come off as it relaxes, which leaves more than 12 outer ones, and those further ones are subtracted at water's own chemical potential. The solute's conformation isn't searched again among the waters, so it may keep an inner hydrogen bond that they would really open. A free ligand, or an ion with only water's ligands, usually has the mean of two or three independent searches. Any CCSD(T) value with outer waters is ωB97M-V's, plus what CCSD(T) changes in the reaction without them, in which each proton is for this counted as H₃O⁺ less H₂O. There is none if a species has another form among the waters.", "free_energies": "All methods share the terms for nuclear motion: a rigid rotor with B3LYP-D4's unscaled harmonic vibrations, from differences of its forces, with Grimme's free-rotor entropy for modes under about 100 cm⁻¹. Small imaginary wavenumbers, which waters' nearly free turns often give, count as real. The terms include the spin's multiplicity and the symmetry number, which for a complex and its clusters is that of its donors on the nearest ideal polyhedron, halved if it's chiral and its ligand isn't. A linear complex has the whole molecule's, if that is larger. Other forms, conformers and orbital degeneracy aren't counted. Solutes are at 1 mol/L, and water is the pure liquid.", "stand_ins": "So it searched again, with a closed-shell element standing in for the centre, for the outer waters of [WOF(OH)₂(H₂O)₂], and for the outer waters of [WF(OH)₃(H₂O)₂]. DFT relaxed both results with the real element, and the second was taken if it was clearly lower or a new form.", "energies": "Final energies are single points by PySCF, in the def2-TZVPD basis with density fitting, in SMD's continuum of water at 25 °C, with SMD18's radii for Br and I and at least 2 Å for each metal. Elements past Kr have def2's scalar-relativistic core potentials, and there is no other relativity, no spin–orbit coupling and no counterpoise correction. The second continuum is C-PCM, with 1.2 times the van der Waals radii (1.32 Å for H, and at least 2.4 Å for metals) and no surface tensions. The values in a vacuum are on the same structures. There most ions with two or more negative charges don't bind their last electrons, which only the basis holds in. Open shells are unrestricted. Several fillings of the centre's open shell were tried where its levels lie close.", "water": "With outer waters, a water molecule's chemical potential is the step from (H₂O)₁₂ to (H₂O)₁₃, by the means of about 16 searches of each. Without them, it's that of one molecule in the continuum, at 55.34 mol/L.", "electrons": "The electron is at the standard hydrogen electrode, with H₂ gas at 1 bar calculated in the same method.", "properties": "Charges, spins and Wiberg's bond orders are of ωB97M-V's orbitals in SMD, in intrinsic atomic orbitals that are built on the free atoms' Hartree–Fock orbitals. The frontier levels are that calculation's too, where the lowest empty one is often a diffuse state, and the dipole is about the centre of mass.", "tests": "Of 464 species that were searched again with twice the starts, 13 came out over 14 kJ/mol lower with outer waters, which is 2.5 powers of ten in a constant, and 13 as much higher. The largest fall was 25 kJ/mol. Of 925 searches of outer waters on ions that had several, 1 ended over 25 kJ/mol above their middle one, or the lower of two. Such a stray is left out, but wouldn't be noticed in a complex with a ligand, which nearly always has only one. In 189 reactions with no outer waters, ωB97M-V/def2-QZVPPD was 2.9 kJ/mol from the main method on average (4.2% of their free energies' mean size). In 189 reactions with no outer waters, ωB97M-V by Psi4 was 0.9 kJ/mol from the main method on average (1.3% of their free energies' mean size).", "runs": "The runs below include those on rival forms, whose warnings needn't apply to the forms that are used."}, "results": [{"model": "with 12 outer waters", "equation": "[WOF(OH)₂(H₂O)₂] + H⁺ + e⁻ ⇌ [WF(OH)₃(H₂O)₂]", "known_error": "Against 76 potentials that were measured, or follow from measured constants, ωB97M-V's values with 12 outer waters were 0.20 V off on average (34% of their mean size), with a mean error of +0.12. The other methods' average misses were: PBE0-D3(BJ) 0.19, r²SCAN-D4 0.31, CCSD(T) 0.08 (on 12). Between like-charged cases that differ only in the ion or the ligand, the 104 changes were off by 35% of their measured mean size, and 96% of the 83 of 0.2 V or more had the right sign. Within one oxidation state, the 46 changes were off by 14% of their measured mean size, and 100% of the 35 of 0.2 V or more had the right sign. The check of ωB97M-V, whose marks were 0.3 V, 50% and 85%, was passed. For the 4 with this case's charges, the mean error was +0.08. Too few have this ion or this ligand to give an error for those.", "scatter": "Independent searches of one solute's outer waters scatter by about 6 kJ/mol, which here is a standard deviation of about 0.08 in the value.", "standard potential against the hydrogen electrode, in V": {"ωB97M-V": -0.93, "PBE0-D3(BJ)": -0.96, "r²SCAN-D4": -1.2}, "agreement": "The 3 methods agree in sign, and span 0.27, or 29% of ωB97M-V's value. They share the structures and the model of the water, whose errors aren't in that spread."}, {"model": "with no outer waters", "equation": "[WOF(OH)₂(H₂O)₂] + H⁺ + e⁻ ⇌ [WF(OH)₃(H₂O)₂]", "known_error": "Against 76 potentials that were measured, or follow from measured constants, ωB97M-V's values with no outer waters were 0.47 V off on average (83% of their mean size), with a mean error of +0.43. The other methods' average misses were: PBE0-D3(BJ) 0.36, r²SCAN-D4 0.27, LC-ωPBE-D3(BJ) 0.44, CCSD(T) 0.29 (on 12). Between like-charged cases that differ only in the ion or the ligand, the 104 changes were off by 29% of their measured mean size, and 99% of the 83 of 0.2 V or more had the right sign. Within one oxidation state, the 46 changes were off by 18% of their measured mean size, and 100% of the 35 of 0.2 V or more had the right sign. The check of ωB97M-V, whose marks were 0.3 V, 50% and 85%, was missed. For the 4 with this case's charges, the mean error was +0.25. Too few have this ion or this ligand to give an error for those.", "standard potential against the hydrogen electrode, in V": {"ωB97M-V": -0.87, "PBE0-D3(BJ)": -0.93, "r²SCAN-D4": -1.15, "LC-ωPBE-D3(BJ)": -0.81}, "agreement": "The 4 methods agree in sign, and span 0.34, or 39% of ωB97M-V's value. They share the structures and the model of the water, whose errors aren't in that spread.", "in_another_continuum": {"ωB97M-V in C-PCM": -0.87}}], "change_per_unit_of_pH_V": -0.059, "free_energy's_parts_kJ_per_mol, with H₂ as the reductant": {"ωB97M-V energy in a vacuum": 85.8, "ωB97M-V SMD solvation": -31.8, "B3LYP-D4 nuclear motion, with spin and symmetry": 29.6, "total with no outer waters": 83.6, "ωB97M-V change to the model with outer waters": 5.7, "total with 12 outer waters": 89.3}, "species": [{"species": "[WOF(OH)₂(H₂O)₂]", "spin": "doublet", "spins_tried": ["doublet"], "ωB97M-V_⟨S²⟩": 0.754, "coordination_number": 6, "shape": "distorted octahedral", "opposite_each_other": ["F and OH", "H₂O and O", "H₂O and OH"], "bonds_to_the_centre": [{"donor": "F", "B3LYP-D4_lengths_Å": [1.982], "ωB97M-V_bond_orders": [0.54]}, {"donor": "O", "B3LYP-D4_lengths_Å": [1.723], "ωB97M-V_bond_orders": [1.77]}, {"donor": "OH", "B3LYP-D4_lengths_Å": [1.947, 1.967], "ωB97M-V_bond_orders": [0.79, 0.72]}, {"donor": "H₂O", "B3LYP-D4_lengths_Å": [2.192, 2.369], "ωB97M-V_bond_orders": [0.32, 0.2]}], "ωB97M-V_charges_e": {"W": 1.94, "F": -0.63, "H₂O, on average": 0.17, "OH, on average": -0.47, "O": -0.7}, "ωB97M-V_spin_on_the_centre": 0.95, "most_positive_proton": {"on": "O", "ωB97M-V_charge_e": 0.447, "B3LYP-D4_bond_length_Å": 0.974}, "ωB97M-V_levels_eV": {"highest filled": -7.858, "lowest empty": 0.625}, "ωB97M-V_dipole_D": 14.94, "ωB97M-V_SMD_solvation_energy_kJ_per_mol": -201.3, "B3LYP-D4_zero_point_energy_kJ_per_mol": 212.1, "symmetry_number": 0.5, "searched": {"relaxations by the learned potential": 132, "constitutions ranked by DFT": 8, "forms that DFT began to relax": 7}, "other_forms": [{"form": "[WOF(OH)₂(H₂O)]", "spin": "doublet", "shape": "trigonal bipyramidal", "donors": {"F": 1, "O": 1, "OH": 2, "H₂O": 1}, "free_energy_above_it_with_no_outer_waters_kJ_per_mol": {"ωB97M-V": 8.8, "PBE0-D3(BJ)": 4.5, "r²SCAN-D4": 10.8, "LC-ωPBE-D3(BJ)": 6.2}}], "B3LYP-D4_harmonic_wavenumbers_cm⁻¹": "99 102 133 146 162 175 184 211 227 256 260 280 312 344 380 392 435 508 568 574 616 658 814 915 950 1570 1594 3717 3748 3752 3767 3788 3826", "B3LYP-D4_atoms_Å": "W 0.000 0.000 0.000; F -1.819 -0.392 0.683; O -0.010 -2.013 -0.868; O 1.297 0.569 -1.364; O -1.436 0.252 -1.867; O -0.367 1.878 0.361; O 0.978 -0.487 1.333; H -2.218 -0.324 -1.902; H 0.263 2.507 -0.027; H 0.365 -2.129 -1.758; H 1.644 -0.118 -1.956; H -1.014 0.181 -2.739; H -0.842 -2.518 -0.848", "its_clusters_with_outer_waters": [{"hydrogen_bonds_given_to_the_outer_waters": 6, "hydrogen_bonds_taken_from_them": 3, "ωB97M-V_charge_on_them_e": 0.2, "B3LYP-D4_bonds_to_the_centre_Å": {"F": [1.98], "O": [1.727], "OH": [1.958, 1.987], "H₂O": [2.142, 2.342]}, "ωB97M-V_chemical_potential_less_that_with_no_outer_waters_kJ_per_mol": -18.9}], "the_first_cluster's_B3LYP-D4_atoms_Å": "W 0.000 0.000 0.000; F -1.521 -0.243 1.244; O -0.169 -2.103 -0.374; O 0.933 0.243 -1.737; O -1.834 -0.101 -1.452; O -0.414 1.912 0.079; O 1.325 -0.159 1.096; H -2.688 -0.449 -1.079; H -0.182 2.526 -0.653; H 0.095 -2.392 -1.295; H 1.129 -0.581 -2.217; H -1.705 -0.569 -2.316; H -1.054 -2.517 -0.150; O -4.797 1.440 0.548; H -4.976 1.940 -0.284; H -3.990 1.881 0.915; O 1.114 2.097 -3.702; H 0.354 1.862 -4.274; H 1.086 1.414 -2.982; O -5.032 2.893 -1.811; H -4.119 2.731 -2.159; H -5.626 2.529 -2.484; O -2.538 -3.055 0.335; H -2.864 -3.863 -0.089; H -3.194 -2.348 0.117; O -1.507 -1.188 -3.933; H -2.277 -1.657 -4.291; H -1.452 -0.330 -4.428; O -2.477 2.338 -2.634; H -2.259 1.520 -2.129; H -1.778 2.979 -2.374; O -2.558 2.752 1.475; H -1.762 2.459 0.952; H -2.652 3.696 1.281; O 0.624 -2.464 -2.863; H 0.893 -3.300 -3.271; H -0.127 -2.111 -3.401; O -0.169 3.738 -1.997; H 0.136 4.654 -1.932; H 0.392 3.291 -2.686; O -4.161 -0.969 -0.403; H -4.434 -0.098 0.011; H -4.836 -1.169 -1.069; O -1.330 1.335 -4.910; H -1.847 1.777 -4.189; H -1.719 1.632 -5.746; O -2.036 -3.168 3.086; H -2.423 -3.989 3.423; H -2.249 -3.168 2.126"}, {"species": "[WF(OH)₃(H₂O)₂]", "spin": "triplet", "spins_tried": ["triplet", "singlet"], "ωB97M-V_⟨S²⟩": 2.006, "coordination_number": 6, "shape": "distorted octahedral", "opposite_each_other": ["F and H₂O", "H₂O and OH", "OH and OH"], "bonds_to_the_centre": [{"donor": "F", "B3LYP-D4_lengths_Å": [2.006], "ωB97M-V_bond_orders": [0.55]}, {"donor": "OH", "B3LYP-D4_lengths_Å": [1.943, 1.981, 1.981], "ωB97M-V_bond_orders": [0.83, 0.73, 0.73]}, {"donor": "H₂O", "B3LYP-D4_lengths_Å": [2.198, 2.299], "ωB97M-V_bond_orders": [0.32, 0.25]}], "ωB97M-V_charges_e": {"W": 1.77, "F": -0.65, "OH, on average": -0.49, "H₂O, on average": 0.17}, "ωB97M-V_spin_on_the_centre": 1.85, "most_positive_proton": {"on": "O", "ωB97M-V_charge_e": 0.443, "B3LYP-D4_bond_length_Å": 0.973}, "ωB97M-V_levels_eV": {"highest filled": -7.249, "lowest empty": 0.585}, "ωB97M-V_dipole_D": 18.31, "ωB97M-V_SMD_solvation_energy_kJ_per_mol": -233.1, "B3LYP-D4_zero_point_energy_kJ_per_mol": 240.2, "symmetry_number": 1, "searched": {"relaxations by the learned potential": 264, "constitutions ranked by DFT": 13, "forms that DFT began to relax": 12}, "other_forms": [{"form": "[WF(OH)₃(H₂O)]", "spin": "triplet", "shape": "trigonal bipyramidal", "donors": {"F": 1, "OH": 3, "H₂O": 1}, "free_energy_above_it_with_no_outer_waters_kJ_per_mol": {"ωB97M-V": 2.2, "PBE0-D3(BJ)": -4.2, "r²SCAN-D4": 0.9, "LC-ωPBE-D3(BJ)": -0.1}}, {"form": "[WOF(OH)(H₂O)₃]", "spin": "singlet", "shape": "octahedral", "donors": {"F": 1, "H₂O": 3, "O": 1, "OH": 1}, "free_energy_above_it_with_no_outer_waters_kJ_per_mol": {"ωB97M-V": 38.3, "PBE0-D3(BJ)": 51.6, "r²SCAN-D4": 56.9, "LC-ωPBE-D3(BJ)": 61.7}}], "B3LYP-D4_harmonic_wavenumbers_cm⁻¹": "78 96 120 146 155 163 178 191 218 230 233 293 349 369 385 414 433 468 500 526 569 597 635 688 800 883 926 1551 1619 3718 3742 3744 3764 3767 3787 3821", "B3LYP-D4_atoms_Å": "W 0.000 0.000 0.000; F -0.371 0.858 -1.775; O 0.470 1.747 0.708; O -1.937 -0.103 0.402; O 1.749 -0.671 -0.643; O 0.403 -0.894 1.967; O -0.581 -2.011 -0.952; H 2.317 -1.132 -0.005; H -0.322 -1.395 2.380; H -1.362 -2.437 -0.560; H 0.122 -2.681 -0.962; H 0.735 1.766 1.643; H 1.194 -1.457 2.043; H -2.197 -0.424 1.280", "its_clusters_with_outer_waters": [{"hydrogen_bonds_given_to_the_outer_waters": 7, "hydrogen_bonds_taken_from_them": 5, "ωB97M-V_charge_on_them_e": 0.1, "B3LYP-D4_bonds_to_the_centre_Å": {"F": [2.011], "OH": [1.944, 1.984, 2.027], "H₂O": [2.194, 2.242]}, "ωB97M-V_chemical_potential_less_that_with_no_outer_waters_kJ_per_mol": -13.2}], "the_first_cluster's_B3LYP-D4_atoms_Å": "W 0.000 0.000 0.000; F 0.538 0.448 -1.885; O 1.168 1.440 0.583; O -1.685 1.034 -0.158; O 1.340 -1.521 0.052; O -0.618 -0.605 2.017; O -1.342 -1.609 -0.797; H 1.399 -1.978 0.911; H -1.454 -1.149 1.959; H -1.951 -1.941 -0.094; H -0.844 -2.387 -1.160; H 1.286 1.623 1.549; H 0.071 -1.189 2.460; H -2.124 1.320 0.672; O 0.503 -3.369 -1.704; H 0.527 -4.253 -1.309; H 1.000 -2.784 -1.071; O -1.008 1.352 3.891; H -0.888 0.578 3.289; H -1.251 0.977 4.751; O 1.330 -2.094 2.951; H 2.103 -1.503 3.143; H 1.217 -2.668 3.723; O -4.708 -0.084 1.230; H -4.576 0.049 0.259; H -4.207 0.658 1.641; O 3.933 -0.569 0.479; H 3.047 -0.918 0.225; H 3.946 0.336 0.091; O -3.967 0.338 -1.398; H -3.838 -0.511 -1.849; H -3.066 0.579 -1.049; O -7.383 -0.028 1.920; H -6.424 -0.059 1.686; H -7.485 -0.687 2.622; O -3.077 1.949 2.160; H -2.419 1.857 2.888; H -3.346 2.880 2.156; O 3.528 1.977 -0.595; H 3.940 2.714 -0.119; H 2.626 1.876 -0.187; O 3.344 -0.305 3.108; H 4.128 -0.439 3.661; H 3.654 -0.370 2.162; O -2.822 -1.989 1.464; H -3.596 -1.363 1.438; H -3.116 -2.788 1.926; O 1.690 1.938 3.231; H 0.829 1.723 3.645; H 2.258 1.143 3.335"}], "run_times": ["a search by a learned potential (OrbMol-v2, with a cheap continuum), with single points and forces by B3LYP-D4 in C-PCM water in PySCF, 3 runs (13 to 17 atoms): 142 to 173 s each on 8 vCPUs (AMD EPYC, Intel Xeon).", "relaxation of the likeliest forms by B3LYP-D4 in C-PCM water, in PySCF, 3 runs (13 to 17 atoms): 369 to 498 s each on 8 vCPUs (AMD EPYC, Intel Xeon).", "a search by a learned potential (OrbMol-v2, with a cheap continuum), with single points by B3LYP-D4 in C-PCM water in PySCF (3 atoms): 18 s on 8 vCPUs (AMD EPYC).", "relaxation of the likeliest forms by B3LYP-D4 in C-PCM water, in PySCF (3 atoms): 17 s on 4 vCPUs (AMD EPYC).", "vibrations by B3LYP-D4 in C-PCM water, in PySCF, 4 runs (2 to 11 atoms): 5 to 275 s each on 4 vCPUs (AMD EPYC).", "def2-TZVPD single points in PySCF, in four functionals in SMD water, and in ωB97M-V also in C-PCM and a vacuum, 10 runs (2 to 14 atoms): 5 to 371 s each on 4 vCPUs (AMD EPYC, Intel Xeon).", "vibrations by B3LYP-D4 in C-PCM water, in PySCF, 3 runs (13 to 14 atoms): 181 to 241 s each on 16 vCPUs (AMD EPYC, Intel Xeon).", "a search of outer waters by a learned potential (OrbMol-v2, with a cheap continuum), 2 runs (49 to 50 atoms): 766 to 958 s each on 32 vCPUs (AMD EPYC).", "relaxation with outer waters by B3LYP-D4 in C-PCM water, in PySCF, 4 runs (49 to 50 atoms): 841 to 1,175 s each on 16 vCPUs (AMD EPYC, Intel Xeon).", "a search of outer waters by a learned potential (OrbMol-v2, with a cheap continuum), with a closed-shell stand-in for the centre, 2 runs (49 to 50 atoms): 1,206 to 1,675 s each on 32 vCPUs (AMD EPYC).", "vibrations with outer waters by B3LYP-D4 in C-PCM water, in PySCF, 6 runs (49 to 50 atoms): 1,240 to 1,919 s each on 32 vCPUs (AMD EPYC).", "def2-TZVPD single points in PySCF, in three functionals in SMD water, 2 runs (49 to 50 atoms): 1,228 to 1,351 s each on 16 vCPUs (AMD EPYC, Intel Xeon).", "relaxation by B3LYP-D4 in C-PCM water, in PySCF (2 atoms): 17 s on 4 vCPUs (AMD EPYC)."]}